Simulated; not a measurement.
{"formula": "Li2CaMnCl6", "space_group": "R3", "property": "refractive index and optical absorption", "method": {"name": "r²SCAN+U by independent particles, moved to HSE06's gap, without excitons, local fields, phonons or spin–orbit coupling", "program": "dft", "known_error": "We have no test on magnets, and in our tests on 54 other crystals with direct gaps over 1.2 eV, it missed the refractive index measured below the gap by 3% on average."}, "notes": ["In a magnet one shift for all transitions is crude, and those within an ion's own shell, which colour many such crystals, are missing.", "The onsets share the error of HSE06's gap. We have no test on such salts of divalent manganese, and in our tests on ten ionic halides without moments, to which it gave 4 to 6 eV, HSE06 was 1.1 to 2.6 eV narrower than the measured band gap.", "The remaining notes are on the crystal's structure and ground state.", "In our tests on five chlorides and bromides, the gap in r²SCAN with a U was up to 1.5 eV too narrow.", "r²SCAN+U can choose the wrong magnetic order, or give one to a crystal that really has none."], "caution": "The crystal's structure or ground state is in some doubt; see the notes after the results.", "values": {"refractive_index_at_long_wavelengths": 1.73, "electronic_permittivity": 2.99, "refractive_index_at_589_nm": 1.75, "refractive_index_at_589_nm_by_polarisation": {"across c": 1.76, "along c": 1.75}, "birefringence_at_long_wavelengths": 0.004, "birefringence_at_589_nm": 0.004, "abbe_number": 44, "onset_of_direct_absorption_at_1_per_μm_eV": 6.39, "onset_above_band_gap_eV": 0.58, "onset_of_direct_absorption_at_10_per_μm_eV": 6.49, "direct_absorption_at_589_nm_per_μm": 0, "efficiency_of_an_ideal_solar_cell_0.5_μm_thick_by_direct_absorption_percent": 0.0}, "structure": {"cell": {"a": 6.51, "c": 17.919}, "sites": [["Li", "3a", 0, 0, 0], ["Li", "3a", 0, 0, 0.4978], ["Ca", "3a", 0, 0, 0.197], ["Mn", "3a", 0, 0, 0.6942], ["Cl", "9b", 0.0105, 0.3435, 0.7638], ["Cl", "9b", 0.0218, 0.7072, 0.6016]], "relaxed_in": "r²SCAN+U (U = 1.7 eV on Mn)", "starting_structure": "a calculated one from the Alexandria database"}, "ground_state": {"method": "r²SCAN+U", "program": "dft", "energy_above_hull_meV_per_atom": 22, "magnetic_order": "ferromagnetic", "kind_of_order_is_decided_in_this_method": false}, "notes_on_the_results": {"notes": ["Every transition is moved up by 0.70 eV, which makes the least direct gap 6.14 eV, as in HSE06. The band gap in HSE06 is 5.81 eV, and without a phonon or the flip of a spin nothing is absorbed between the two.", "The transition across r²SCAN+U's least direct gap, at Γ, is weak: its Kane energy 2|p|²/m is 0.16 eV, as a mean over polarisations (0.24 across c and 0.00 along c). That is summed over the 2 transitions within about 0.03 eV of the lowest. The first transition at that point whose mean Kane energy is 1 eV or more lies 0.33 eV higher.", "The polarisations' onsets lie close together: their spread, from where one reaches 1 per μm to where all do, is 0.01 eV.", "Up to 13 eV, the mean ε₂, smoothed by 0.1 eV, has peaks of 2.4 at 7.2 eV, 4.0 at 8.3 eV and 4.4 at 9.5 eV.", "The remaining notes are on the crystal's structure and ground state.", "The magnetic order is undecided, since the lowest states are too close to rank with confidence.", "The gap depends on the order: in r²SCAN+U and on the same k-points, another state, with opposed spins and no net moment, has a gap that is 0.06 eV wider."]}, "run_times": {"this_property": ["HSE06 single point with band energies (10 atoms, 3×3×3 k-mesh, bands at 6 k-points, spin-polarised): 34 s on 16 vCPUs (Intel Xeon).", "r²SCAN+U single point with independent-particle optics (10 atoms, 6×6×6 k-mesh, 91 bands, k·p interpolation between the k-points, spin-polarised): 34 s on 16 vCPUs (Intel Xeon).", "r²SCAN+U single point with independent-particle optics (10 atoms, 6×6×6 k-mesh, 1 k-point for the optics, 35 empty bands, spin-polarised): 20 s on 16 vCPUs (AMD EPYC).", "Together these used 23 vCPU-minutes."]}}